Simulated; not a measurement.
{"material": "amorphous MgO on 4H-SiC", "family": "amorphous insulators on GaN and silicon carbide", "design": {"channel": "4H-SiC", "host": "Mg", "guest": null, "share": 0.3, "nitrogen": 0}, "what": "one cell of amorphous MgO", "formula": "Mg66O66", "method": "Quenched from the melt with the learned potential PET-MAD, which also gave the vibrations, and relaxed with its cell in r²SCAN (our DFT code). The gap with vibrations is from one snapshot, so its difference from the gap at rest is noisy. A gap is at Γ. It passes over one filled level for every 20 anions, and up to as many empty ones that are spread over fewer than ten atoms. The optical permittivity is from r²SCAN in VASP.", "check_against_measurements": {"summary": "Barriers for holes were compared with 18 photoemission values from three groups, mostly of simple oxides on GaN. A change of insulator within one group's values was 0.63 eV off, against 1.03 eV for predicting no change, but among the metal oxides alone it was hardly better than predicting no change. Barriers for electrons failed the same check (1.6 eV off, no better than no change), and oxynitrides, the interface's own dipole and the other properties are unchecked.", "properties": {"barrier for holes": {"bar": "missed, with an error in a change of 0.63 eV, where 0.5 was allowed and predicting no change gives 1.03", "least_change_taken_as_resolved": "0.65 eV"}}, "failed": {"barrier for electrons": "an error in a change of 1.63 eV, against a bar of 0.50 and 1.60 for predicting no change"}}, "known_limit": "Against 12 measured cases on GaN and SiC, ten of this method's conduction edges were within about 0.8 eV, as often high as low. MgO's was about 3 eV too low, and that of an oxide of Al and Ti 1.5 eV too high. So a change in the barrier for electrons between insulators was no better than predicting none.", "caveats": ["By our own rule, a cell is partly crystallised if its cations' strongest Bragg peak is over half a perfect crystal's. Glassy ones have 0.15 to 0.4 of it, and some lie between.", "The hybrid's gaps of these glasses can miss those of real films by about 2 eV either way. Silica's is 9.9 eV against a measured 8.9 (Afanas'ev and Stesmans, 2000), and MgO's barriers on GaN are 2.3 eV for holes and 0.1 for electrons, against a measured 1.2 and 2.8 (Supardan and colleagues, 2019)."], "quench_ps": 13.8, "partly_crystallised": false, "density_g_cm3": 2.867, "optical_permittivity_zz": 2.884, "gap_ev": {"r2scan": 3.318, "hse06": 4.283, "dielectric_dependent_pbe0": 5.925, "dielectric_dependent_pbe0_with_vibrations": 5.624}, "cations": {"Mg": {"anions_around": 4.47, "median_bond_angstrom": 2.02}}, "largest_force_left_ev_angstrom": 0.029, "structure_from_learned_potential": {"lattice_angstrom": [[11.575, 0.0, 0.0], [0.0, 11.575, 0.0], [0.0, 0.0, 11.575]], "sites_fractional": [["Mg", 0.2849, 0.3842, 0.532], ["Mg", 0.9312, 0.715, 0.4539], ["Mg", 0.95, 0.0614, 0.7735], ["Mg", 0.0402, 0.0234, 0.0457], ["O", 0.9576, 0.5416, 0.0335], ["O", 0.8196, 0.1869, 0.7403], ["O", 0.0074, 0.9955, 0.2106], ["O", 0.0423, 0.2073, 0.3335], ["Mg", 0.1333, 0.718, 0.9416], ["O", 0.3436, 0.3185, 0.3792], ["Mg", 0.7841, 0.4831, 0.0365], ["O", 0.645, 0.0722, 0.0062], ["O", 0.2112, 0.2392, 0.5921], ["Mg", 0.5645, 0.775, 0.7741], ["O", 0.5267, 0.6438, 0.1479], ["O", 0.9051, 0.0437, 0.9439], ["Mg", 0.5135, 0.3619, 0.4137], ["Mg", 0.6749, 0.1062, 0.751], ["Mg", 0.3505, 0.3552, 0.9947], ["O", 0.9245, 0.3379, 0.515], ["O", 0.1876, 0.5567, 0.9424], ["O", 0.5564, 0.2228, 0.2784], ["Mg", 0.1285, 0.2395, 0.1946], ["O", 0.0495, 0.3502, 0.8486], ["Mg", 0.7407, 0.8902, 0.659], ["Mg", 0.5777, 0.3263, 0.657], ["O", 0.5568, 0.634, 0.494], ["O", 0.4182, 0.6474, 0.7531], ["Mg", 0.4607, 0.7969, 0.1334], ["Mg", 0.0627, 0.219, 0.5009], ["Mg", 0.3371, 0.0691, 0.0898], ["Mg", 0.1715, 0.5892, 0.5374], ["O", 0.8889, 0.4841, 0.7452], ["Mg", 0.1816, 0.8755, 0.477], ["Mg", 0.9035, 0.1122, 0.2886], ["O", 0.4725, 0.8377, 0.6369], ["Mg", 0.7279, 0.9494, 0.4311], ["Mg", 0.4576, 0.9596, 0.32], ["O", 0.4401, 0.0634, 0.471], ["Mg", 0.3007, 0.5263, 0.8151], ["O", 0.7961, 0.801, 0.9855], ["O", 0.5952, 0.463, 0.3045], ["Mg", 0.5217, 0.4767, 0.1468], ["Mg", 0.2091, 0.851, 0.1182], ["Mg", 0.2397, 0.4408, 0.2925], ["O", 0.4501, 0.398, 0.5701], ["O", 0.7807, 0.1667, 0.1845], ["Mg", 0.7619, 0.9597, 0.9541], ["O", 0.7869, 0.8164, 0.5023], ["Mg", 0.0282, 0.83, 0.2643], ["Mg", 0.7454, 0.5603, 0.7683], ["O", 0.0922, 0.4052, 0.1944], ["O", 0.761, 0.6194, 0.1483], ["Mg", 0.9416, 0.5001, 0.5865], ["O", 0.3568, 0.4091, 0.155], ["Mg", 0.528, 0.9679, 0.9251], ["Mg", 0.3033, 0.5706, 0.0844], ["Mg", 0.1322, 0.2113, 0.9061], ["Mg", 0.3981, 0.2568, 0.2267], ["Mg", 0.943, 0.9658, 0.5321], ["O", 0.0033, 0.7037, 0.8347], ["Mg", 0.9991, 0.3772, 0.3456], ["O", 0.8165, 0.5644, 0.4726], ["O", 0.2286, 0.5984, 0.2369], ["O", 0.9076, 0.8996, 0.7058], ["Mg", 0.1471, 0.0374, 0.3036], ["O", 0.6118, 0.4716, 0.7288], ["Mg", 0.0463, 0.7845, 0.6913], ["O", 0.1861, 0.048, 0.465], ["Mg", 0.4498, 0.76, 0.493], ["Mg", 0.158, 0.0651, 0.6377], ["O", 0.6608, 0.2823, 0.5084], ["O", 0.4587, 0.9679, 0.144], ["Mg", 0.0055, 0.3768, 0.0382], ["O", 0.2071, 0.9879, 0.0195], ["Mg", 0.6263, 0.0794, 0.1806], ["O", 0.6536, 0.0327, 0.5892], ["Mg", 0.5709, 0.4749, 0.896], ["O", 0.6635, 0.9433, 0.8077], ["O", 0.4155, 0.5074, 0.9491], ["O", 0.5296, 0.7967, 0.9472], ["O", 0.6209, 0.378, 0.0528], ["O", 0.4223, 0.2001, 0.0167], ["O", 0.8358, 0.3978, 0.2884], ["O", 0.846, 0.333, 0.9791], ["Mg", 0.8239, 0.566, 0.2884], ["O", 0.3174, 0.7398, 0.0676], ["Mg", 0.1718, 0.3386, 0.728], ["O", 0.0198, 0.8569, 0.4348], ["Mg", 0.5908, 0.2287, 0.9764], ["Mg", 0.2881, 0.7256, 0.3202], ["Mg", 0.0177, 0.5328, 0.8612], ["O", 0.1253, 0.08, 0.8058], ["O", 0.0244, 0.6511, 0.5817], ["O", 0.6984, 0.5757, 0.9238], ["Mg", 0.598, 0.1329, 0.4335], ["O", 0.2774, 0.2957, 0.8549], ["O", 0.7191, 0.7202, 0.7138], ["O", 0.251, 0.7913, 0.8439], ["O", 0.062, 0.7665, 0.0943], ["O", 0.0495, 0.2033, 0.0528], ["Mg", 0.8822, 0.3274, 0.8124], ["Mg", 0.7102, 0.6744, 0.5452], ["Mg", 0.6584, 0.6962, 0.0332], ["O", 0.4508, 0.7847, 0.3252], ["Mg", 0.5578, 0.6324, 0.3162], ["O", 0.1444, 0.4509, 0.4385], ["Mg", 0.3132, 0.7815, 0.6856], ["Mg", 0.3069, 0.1628, 0.4521], ["Mg", 0.3852, 0.7141, 0.9159], ["O", 0.2074, 0.8706, 0.2876], ["O", 0.9946, 0.1078, 0.608], ["O", 0.5605, 0.2269, 0.799], ["Mg", 0.4829, 0.0004, 0.6273], ["Mg", 0.772, 0.3979, 0.4469], ["Mg", 0.4938, 0.5481, 0.6326], ["O", 0.2265, 0.4866, 0.6672], ["Mg", 0.8596, 0.179, 0.0368], ["O", 0.4029, 0.0191, 0.8044], ["Mg", 0.2389, 0.9593, 0.8498], ["Mg", 0.6964, 0.3174, 0.22], ["Mg", 0.8365, 0.1883, 0.5676], ["O", 0.6204, 0.9957, 0.3246], ["Mg", 0.8974, 0.7016, 0.0782], ["Mg", 0.3999, 0.1824, 0.8375], ["O", 0.2802, 0.7216, 0.4979], ["O", 0.9604, 0.6683, 0.2854], ["Mg", 0.8533, 0.7759, 0.8284], ["Mg", 0.0695, 0.5845, 0.1744], ["O", 0.8409, 0.0694, 0.4386], ["O", 0.2668, 0.1434, 0.2257], ["O", 0.1794, 0.8902, 0.6483]]}, "structure_after_r2scan": {"lattice_angstrom": [[11.762, 0.097, 0.097], [0.097, 11.788, -0.124], [0.097, -0.124, 11.116]], "sites_fractional": [["Mg", 0.2881, 0.3818, 0.535], ["Mg", 0.932, 0.7211, 0.4546], ["Mg", 0.9454, 0.0617, 0.774], ["Mg", 0.0385, 0.0224, 0.04], ["O", 0.948, 0.5443, 0.0432], ["O", 0.8135, 0.1877, 0.7451], ["O", 0.0083, 0.9931, 0.2123], ["O", 0.0415, 0.2056, 0.3359], ["Mg", 0.1304, 0.7171, 0.9346], ["O", 0.3421, 0.3175, 0.3771], ["Mg", 0.7821, 0.4825, 0.0464], ["O", 0.6433, 0.0782, 0.0039], ["O", 0.2086, 0.2428, 0.5953], ["Mg", 0.5674, 0.782, 0.7735], ["O", 0.522, 0.6339, 0.1472], ["O", 0.8986, 0.0389, 0.9461], ["Mg", 0.5114, 0.3528, 0.4087], ["Mg", 0.6724, 0.1022, 0.7563], ["Mg", 0.3446, 0.3566, 0.99], ["O", 0.9172, 0.34, 0.5141], ["O", 0.1824, 0.5588, 0.9491], ["O", 0.5539, 0.2218, 0.2748], ["Mg", 0.1285, 0.2358, 0.1924], ["O", 0.0467, 0.3528, 0.8521], ["Mg", 0.7417, 0.8896, 0.6572], ["Mg", 0.5779, 0.3253, 0.6584], ["O", 0.5666, 0.6333, 0.4841], ["O", 0.4248, 0.6503, 0.7512], ["Mg", 0.4649, 0.7951, 0.1397], ["Mg", 0.06, 0.2347, 0.5096], ["Mg", 0.3322, 0.0669, 0.0848], ["Mg", 0.1729, 0.5883, 0.53], ["O", 0.8901, 0.4869, 0.7459], ["Mg", 0.1889, 0.8747, 0.4766], ["Mg", 0.9062, 0.1124, 0.2875], ["O", 0.4741, 0.8383, 0.6323], ["Mg", 0.728, 0.9489, 0.4261], ["Mg", 0.4607, 0.9676, 0.3166], ["O", 0.4419, 0.0734, 0.4723], ["Mg", 0.3015, 0.5424, 0.8132], ["O", 0.7944, 0.8006, 0.9951], ["O", 0.6022, 0.4499, 0.3047], ["Mg", 0.5141, 0.4693, 0.1518], ["Mg", 0.2105, 0.8505, 0.1113], ["Mg", 0.2345, 0.4366, 0.2919], ["O", 0.4521, 0.3988, 0.5712], ["O", 0.783, 0.1701, 0.1876], ["Mg", 0.7585, 0.9582, 0.9595], ["O", 0.7845, 0.8145, 0.4936], ["Mg", 0.0354, 0.8324, 0.2664], ["Mg", 0.7461, 0.561, 0.7693], ["O", 0.0941, 0.4005, 0.1897], ["O", 0.7464, 0.6334, 0.1792], ["Mg", 0.9461, 0.5021, 0.5811], ["O", 0.3554, 0.4096, 0.1559], ["Mg", 0.523, 0.9659, 0.9441], ["Mg", 0.3068, 0.5702, 0.0877], ["Mg", 0.126, 0.2097, 0.9031], ["Mg", 0.3974, 0.2532, 0.216], ["Mg", 0.9442, 0.9737, 0.5303], ["O", 0.0029, 0.7051, 0.8293], ["Mg", 0.996, 0.372, 0.3411], ["O", 0.8205, 0.5647, 0.4716], ["O", 0.2245, 0.594, 0.2454], ["O", 0.9056, 0.9019, 0.7026], ["Mg", 0.1472, 0.0355, 0.3033], ["O", 0.6178, 0.4707, 0.7266], ["Mg", 0.0456, 0.7892, 0.6811], ["O", 0.1958, 0.0423, 0.4661], ["Mg", 0.4559, 0.7548, 0.4837], ["Mg", 0.1553, 0.0682, 0.6371], ["O", 0.6655, 0.2785, 0.507], ["O", 0.4556, 0.9668, 0.1287], ["Mg", 0.9992, 0.3762, 0.0408], ["O", 0.2045, 0.9864, 0.0189], ["Mg", 0.6345, 0.0895, 0.1817], ["O", 0.6515, 0.0283, 0.5881], ["Mg", 0.5717, 0.4775, 0.9003], ["O", 0.6612, 0.9386, 0.8108], ["O", 0.4112, 0.5023, 0.9424], ["O", 0.5332, 0.7947, 0.9543], ["O", 0.6167, 0.3764, 0.0495], ["O", 0.4169, 0.2034, 0.0238], ["O", 0.8389, 0.4015, 0.2767], ["O", 0.8447, 0.3359, 0.9832], ["Mg", 0.8433, 0.5654, 0.2914], ["O", 0.3228, 0.736, 0.0827], ["Mg", 0.1742, 0.3489, 0.7351], ["O", 0.0255, 0.8554, 0.4468], ["Mg", 0.5811, 0.2294, 0.9754], ["Mg", 0.2952, 0.7277, 0.3061], ["Mg", 0.0114, 0.5366, 0.8643], ["O", 0.1155, 0.0731, 0.811], ["O", 0.0265, 0.6501, 0.5763], ["O", 0.6995, 0.5727, 0.9329], ["Mg", 0.5996, 0.1311, 0.4369], ["O", 0.2702, 0.2831, 0.8574], ["O", 0.7222, 0.7199, 0.7157], ["O", 0.256, 0.7854, 0.8492], ["O", 0.0652, 0.7664, 0.0916], ["O", 0.0407, 0.1995, 0.0532], ["Mg", 0.8811, 0.3311, 0.8093], ["Mg", 0.7129, 0.6764, 0.5416], ["Mg", 0.6591, 0.6972, 0.0384], ["O", 0.4472, 0.8017, 0.3206], ["Mg", 0.6025, 0.6188, 0.2998], ["O", 0.1346, 0.4418, 0.4434], ["Mg", 0.318, 0.7783, 0.6808], ["Mg", 0.3038, 0.1625, 0.4453], ["Mg", 0.3912, 0.7188, 0.9213], ["O", 0.2046, 0.8684, 0.2866], ["O", 0.9944, 0.1142, 0.6065], ["O", 0.5519, 0.2215, 0.7949], ["Mg", 0.4826, 0.9989, 0.6276], ["Mg", 0.7669, 0.4015, 0.4443], ["Mg", 0.502, 0.5475, 0.6275], ["O", 0.2282, 0.4904, 0.6682], ["Mg", 0.859, 0.1815, 0.0326], ["O", 0.4004, 0.0141, 0.8122], ["Mg", 0.2343, 0.9527, 0.8407], ["Mg", 0.6958, 0.318, 0.2172], ["Mg", 0.8328, 0.1925, 0.5647], ["O", 0.6215, 0.9964, 0.3182], ["Mg", 0.8949, 0.7073, 0.0963], ["Mg", 0.3955, 0.1757, 0.8377], ["O", 0.2853, 0.7184, 0.4979], ["O", 0.962, 0.6764, 0.279], ["Mg", 0.8545, 0.7765, 0.8296], ["Mg", 0.0767, 0.5876, 0.1636], ["O", 0.8381, 0.0666, 0.4378], ["O", 0.2653, 0.1426, 0.2287], ["O", 0.1837, 0.8915, 0.657]]}, "run_times": ["r²SCAN and HSE06 on the channel's crystal in our DFT code (8 atoms): 8 s on 16 vCPUs (Intel Xeon).", "melt, quench and vibrations of the glass with PET-MAD, 6 runs (132 atoms): 2,167 to 2,276 s each on 4 vCPUs (AMD EPYC).", "r²SCAN relaxation of the glass in our DFT code, 6 runs (132 atoms): 111 to 925 s each on 16 vCPUs (AMD EPYC, Intel Xeon).", "levels of the glass in our DFT code, once with HSE06 and twice with dielectric-dependent PBE0, 6 runs (132 atoms): 323 to 548 s each on 16 vCPUs (AMD EPYC).", "melt and quench of the insulator on the channel with PET-MAD, 10 runs (302 atoms): 716 to 2,872 s each on 16 vCPUs (AMD EPYC, Intel Xeon).", "r²SCAN relaxation of the stack in our DFT code, 10 runs (398 atoms): 146 to 767 s each on 16 vCPUs (AMD EPYC, Intel Xeon)."]}